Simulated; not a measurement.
{"formula": "Li4V2OF7", "space_group": "Cm", "property": "relaxed structure and formation energy", "method": {"name": "r²SCAN+U (U = 1 eV on V)", "program": "dft", "known_error": "On oxides and halides with a U in our tests, it missed measured formation enthalpies by 0.03 eV per atom and volumes by 1% on average. Its competing phases and elements may have used any of our builds. Put on one zero, their energies agreed within 0.13 meV per atom in nine of ten, but about one magnetic run in fifty ended in another state."}, "notes": ["A learned potential took the relaxation's first steps, and DFT finished it. No distortion of lower symmetry was looked for, except any that an order of spins or orbitals brings, so the crystal may be unstable against one.", "The hull is built from a list of measured and predicted phases of these elements, in the same method. Most of those were relaxed by a learned potential and then loosely by DFT, which in a few left the potential's cell as it was.", "The energies of the metals with a U, and of O₂, F₂ and Cl₂, each have a shift that is fitted to measured formation enthalpies.", "In our tests on fluorides of Cr and Co, the method favoured the metal's higher valence by about 0.2 eV per metal atom, which bears on the energy above the hull.", "A label such as Li1 counts that element's sites, in the structure's order.", "The formation energy is relative to bcc Li, V's fitted energy, O₂'s fitted energy and F₂'s fitted energy.", "Our list of phases has no other structure of this formula, so none was compared.", "The relaxed crystal is itself among the listed phases, one from the Materials Project.", "Its gap is called direct or indirect in the zone of the magnetic cell, which is twice as large as the crystal's primitive cell and folds its bands.", "In our tests on five chlorides and bromides, the gap in r²SCAN with a U was up to 1.5 eV too narrow. We have tested no fluoride, whose gap may be several eV too narrow.", "r²SCAN+U can choose the wrong magnetic order, or give one to a crystal that really has none."], "caution": "Some of these results are doubtful; see the notes after them.", "structure": {"cell": {"a": 10.122, "b": 6.043, "c": 5.844, "beta": 124.73}, "sites": [["Li", "2a", 0, 0, 0], ["Li", "2a", 0.0082, 0, 0.5105], ["Li", "2a", 0.3716, 0, 0.1041], ["Li", "2a", 0.612, 0, 0.871], ["V", "4b", 0.2477, 0.2438, 0.509], ["O", "2a", 0.2474, 0, 0.7097], ["F", "2a", 0.243, 0, 0.2519], ["F", "2a", 0.7523, 0, 0.2709], ["F", "2a", 0.7524, 0, 0.7502], ["F", "4b", 0.0062, 0.2387, 0.2483], ["F", "4b", 0.4896, 0.2703, 0.7361]], "relaxed_in": "r²SCAN+U (U = 1 eV on V)", "before_relaxation": {"source": "a calculated one from the Materials Project", "space_group": "P1", "cell": {"a": 5.999, "b": 6.033, "c": 6.036, "alpha": 61.53, "beta": 60.68, "gamma": 60.47}, "sites": [["Li", "1a", 0, 0, 0], ["Li", "1a", 0.1027, 0.6392, 0.6181], ["Li", "1a", 0.5124, 0.9869, 0.9946], ["Li", "1a", 0.8718, 0.3739, 0.3996], ["V", "1a", 0.5038, 0.5024, 0.0039], ["V", "1a", 0.5125, 0.9884, 0.515], ["O", "1a", 0.7115, 0.7619, 0.7445], ["F", "1a", 0.2453, 0.7684, 0.2285], ["F", "1a", 0.2537, 0.2315, 0.7421], ["F", "1a", 0.2552, 0.7591, 0.7529], ["F", "1a", 0.272, 0.2347, 0.263], ["F", "1a", 0.7296, 0.7795, 0.2523], ["F", "1a", 0.7414, 0.2303, 0.7851], ["F", "1a", 0.7458, 0.2382, 0.2595]]}}, "values": {"formation_energy_eV_per_atom": -3.012, "energy_above_hull_meV_per_atom": 60, "band_gap_eV": 0.74, "gap_is_direct": false, "least_direct_gap_eV": 0.76, "density_g_per_cm3": 3.15, "volume_Å3_per_atom": 10.49, "magnetic_order": "antiferromagnetic", "kind_of_order_is_decided_in_this_method": true, "net_moment_μB_per_formula_unit": 0.0, "dimensions_of_bonding": 3, "is_polar": true, "nearest_neighbours_Å": {"V–O": 1.88, "Li–O": 1.89, "Li–F": 1.91}, "neighbours": {"Li1": "6 F (3 at 2.02, 2 at 2.03 and 1 at 2.06 Å) [LiF₆ octahedron, angles 86 to 94°]", "Li2": "5 F (2 at 2.00, 2 at 2.10 and 1 at 2.13 Å) and 1 O at 2.00 Å [LiF₅O octahedron, angles 84 to 99°]", "Li3": "1 O at 1.89 Å and 3 F (1 at 1.93 and 2 at 1.94 Å) [LiOF₃ tetrahedron, angles 107 to 113°]", "Li4": "4 F (1 at 1.91, 1 at 1.92 and 2 at 1.93 Å) [LiF₄ tetrahedron, angles 105 to 116°]", "V": "1 O at 1.88 Å and 5 F at 2.01 to 2.10 Å [VOF₅ octahedron, angles 84 to 100°]", "O": "2 V at 1.88 Å and 2 Li at 1.89 and 2.00 Å", "F1, F2 and F3": "2 Li at 1.91 to 2.13 Å and 2 V at 2.08 to 2.10 Å", "F4": "3 Li (1 at 1.94, 1 at 2.02 and 1 at 2.10 Å) and 1 V at 2.01 Å", "F5": "3 Li (1 at 1.93, 1 at 2.00 and 1 at 2.03 Å) and 1 V at 2.02 Å"}, "shortest_distances_of_other_pairs_Å": {"Li–V": 2.84, "Li–Li": 2.91, "V–V": 2.95}, "lowest_mixture_of_other_formulas": [{"formula": "LiF", "space_group": "Fm-3m", "share_of_atoms": 0.543, "formation_energy_eV_per_atom": -3.182, "structure_is_from": "the Materials Project"}, {"formula": "VF2", "space_group": "P4_2/mnm", "share_of_atoms": 0.214, "formation_energy_eV_per_atom": -2.998, "structure_is_from": "the Materials Project"}, {"formula": "LiV3O2F6", "space_group": "P2_1/c", "share_of_atoms": 0.171, "formation_energy_eV_per_atom": -3.049, "structure_is_from": "the Materials Project"}, {"formula": "V2O3", "space_group": "C2/c", "share_of_atoms": 0.071, "formation_energy_eV_per_atom": -2.517, "structure_is_from": "the Materials Project"}], "energy_above_that_mixture_meV_per_atom": 60}, "notes_on_the_results": {"notes": ["The crystal's relaxation began in space group P1 with 14 atoms in the primitive cell, and ended within 0.03 Å of the higher symmetry of space group Cm.", "Through its 0 to 1 O and 3 to 6 F, each Li shares edges with 0 to 2 Li and 0 to 4 V, and corners with 6 Li (Li–F/O–Li 117 to 127°) and 0 to 6 V. Through its 1 O and 5 F, V shares edges with 4 Li and 2 V, and corners with 6 Li.", "Occupations of the d shells' natural orbitals, out of 1 for each spin, with U = 1 eV on V: V, majority 1.00, 0.99, 0.61, 0.21, 0.13 and minority 0.17, 0.12, 0.07, 0.06, 0.04.", "The electrons with a U may settle in several states, and this is the lowest that a search found in this cell."]}, "run_times": {"relaxation_and_ground_state": ["The learned potential PET-OMat, first guess at the structure, which DFT may not use (14 atoms): 8 s on 4 vCPUs (AMD EPYC).", "r²SCAN+U single point, 3 runs (14 atoms): from 29 s (108 k-points, light settings) to 40 s (4×4×4 k-mesh, spin-polarised) on 4 vCPUs (Intel Xeon), summing to 1.8 min.", "r²SCAN+U single point, 20 runs (spin-polarised): from 7 s (14 atoms, 108 k-points, light settings) to 98 s (14 atoms, 384 k-points) on 16 vCPUs, summing to 9.2 min.", "r²SCAN+U search for the lowest filling of the orbitals, 2 runs (spin-polarised, light settings): 38 s (28 atoms, 12 k-points) and 52 s (14 atoms, 3×3×3 k-mesh) on 4 vCPUs (Intel Xeon).", "r²SCAN+U relaxation, 7 runs (spin-polarised): from 45 s (14 atoms, 5×5×5 k-mesh, 5 steps) to 2.3 min (28 atoms, 75 k-points, 10 steps) on 16 vCPUs (Intel Xeon), summing to 9.7 min.", "r²SCAN+U single point, 4 runs (spin-polarised, light settings): from 24 s (28 atoms, 60 k-points) to 57 s (28 atoms, 45 k-points) on 16 vCPUs (Intel Xeon), summing to 2.3 min.", "r²SCAN+U single point with band energies, 2 runs (28 atoms, 168 k-points, spin-polarised): 53 s (bands at 261 k-points) and 69 s (bands at 45 k-points) on 16 vCPUs.", "Together these used 6.4 vCPU-hours."]}}